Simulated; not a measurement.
{"formula": "Sc3RuPd2Ga3", "space_group": "P-62m", "property": "optical response and colour of a metal", "method": {"name": "r²SCAN", "program": "dft", "known_error": "In our tests on 21 metals, its reflectance near 633 nm missed the measured one by 4 percentage points in the median, but by 19 to 28 in copper, TiN and AuAl₂, and in an earlier test by 38 in VN."}, "notes": ["The spectrum is that of independent particles, without local fields or spin–orbit coupling. The free electrons' damping isn't calculated, but taken as 0.1 eV. The transitions between bands are smeared by 0.1 eV, and their lifetimes, which would smooth peaks and dips, are left out.", "A reflectance is a flat surface's at normal incidence, and the colour is that of its mirror reflection in daylight. They and ε are means over polarisations. The film is free-standing and has that mean ε, and the sunlight is AM1.5G. The sphere is far smaller than the wavelength, and a value for a range is a mean over photon energy. The dip is the lowest clear local minimum from 390 to 750 nm, and its place is only rough.", "The lowest plasmon is taken as the first energy at which ε₁ rises through zero with an ε₂ under 2, or under 5 if that zero is sharp. The strongest peak of energy loss can lie far higher. Over 8 eV ε₁ often grazes zero, so the plasmon can be many eV wide, and another zero could have counted. Its energy hasn't been tested against measurement."], "values": {"unscreened_plasma_energy_of_free_electrons_eV": 3.15, "least_unscreened_plasma_energy_over_polarisations_eV": 2.46, "polarisation_of_plasmon_and_onset": "across c", "lowest_plasmon_eV": 14.14, "interband_onset_eV": null, "reflectance_percent": {"450 nm": 48, "550 nm": 46, "633 nm": 45, "650 nm": 44}, "permittivity_at_633_nm": {"ε1": 6.3, "ε2": 16}, "dip_in_reflectance": {"wavelength_nm": 660, "reflectance_percent": 44}, "interband_ε2": {"0.5 eV": 52, "0.75 eV": 44, "1 eV": 37, "1.25 eV": 22, "1.5 eV": 18, "2 eV": 16, "3 eV": 20, "5 eV": 8.3}, "colour_CIELAB": {"L*": 74, "a*": 1, "b*": -3, "C*": 3}, "sunlight_absorbed_by_an_opaque_piece_percent": 46, "daylight_through_a_10_nm_film_percent": 27, "width_of_hyperbolic_range_eV": 0.0, "absorption_of_a_small_sphere_in_water_um2_per_um3": {"400 to 700 nm": 12, "700 to 1350 nm": 6.7}, "mean_interband_ε2_from_800_to_2500_nm": 34}, "structure": {"cell": {"a": 7.348, "c": 3.241}, "sites": [["Sc", "3f", 0.3832, 0, 0], ["Ru", "1a", 0, 0, 0], ["Pd", "2d", "1/3", "2/3", 0.5], ["Ga", "3g", 0.722, 0, 0.5]], "relaxed_in": "r²SCAN", "starting_structure": "a calculated one from the Open Quantum Materials Database"}, "ground_state": {"method": "r²SCAN", "program": "dft", "energy_above_hull_meV_per_atom": 2, "magnetic_order": "none"}, "notes_on_the_results": {"notes": ["The free electrons' plasma energy is 3.15 eV (3.4 across c and 2.5 along c). The plasmon is given for light polarised across c, where the crystal conducts best. That polarisation's ε₁ first rises through zero at 1.40 eV, but with an ε₂ of 15 that is too damped to count as a plasmon. The lowest zero that is sharp, or has little loss, is the plasmon at 14.14 eV.", "Up to 8 eV, the mean ε₂ of the transitions between bands has a local peak of 20 at 2.9 eV. For light polarised across c, the ε₂ of the transitions between bands is already over 1 at 0.3 eV, the lowest energy that is looked at, so no onset is given. A clear window, in which it stays under 1 just above the plasmon, is looked for only where the plasmon lies under 5 eV.", "At 633 nm, depending on the polarisation, it reflects 43% across c and 48% along c, a contrast of 4 points by the unrounded values.", "The absorption of a small sphere of it in water has no strong, clear peak between 0.5 and 5 eV, but rises to 65 μm² per μm³ by 5 eV. The sphere's plasmon needs ε₁ near −3.5 and a small ε₂.", "From 0.40 eV to 1.32 eV, ε₁ is negative for one polarisation and positive for another, and that is the widest of several such stretches. But to count as hyperbolic it has to be larger in size than ε₂ in both, and no such range is 0.05 eV wide. Within that stretch it comes nearest at 0.72 eV, where ε is −26 + 50i across c and 26 + 50i along c."]}, "run_times": {"this_property": ["r²SCAN single point with independent-particle optics (9 atoms, 468 k-points, 140 bands, k·p interpolation between the k-points): 97 s on 4 vCPUs (AMD EPYC)."]}}